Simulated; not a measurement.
{"formula": "Ba2ZnSi2O7", "space_group": "C2/c", "property": "the electronic and static permittivities, Born charges and optical vibrations at Γ", "method": {"name": "the dielectric response, starting from the crystal as relaxed in RPBE", "program": "our DFT code", "run_in": "RPBE", "as_run": ["Our DFT code calculated the response to a field and the vibrations at Γ by perturbation theory in RPBE, for the relaxed crystal."], "by_quantity": ["birefringence: RPBE, of the electrons alone, at long wavelengths; in size", "refractive index: RPBE, of the electrons alone, at long wavelengths"], "in_general": "Perturbation theory gives the electronic permittivity and, except in most magnets, the Born charges. Where it can't take the ground state's functional, another stands in. Harmonic vibrations give the ions' part. Against measurements, r²SCAN's electronic permittivity was typically 5% off (HSE06's 2%), at worst 31% high or 66% low, and the top frequency 3%. Across 120 crystals, r²SCAN's static permittivity was typically 4% off below 20, and 21% above. Our DFT code gives the electrons' response and force constants. A repeat uses VASP. Our own scripts take slopes where runs give only forces or Berry phases, impose symmetry and sum rules, find the modes, and apply Gonze and Lee's formulas."}, "notes": ["Our DFT code calculated the response to a field and the vibrations at Γ by perturbation theory in RPBE, for the relaxed crystal."], "structure": {"cell": {"a": 8.623, "b": 10.974, "c": 8.642, "beta": 110.73}, "sites": [["Ba", "8f", 0.2277, 0.0394, 0.4755], ["Zn", "4e", 0, 0.7424, 0.25], ["Si", "8f", 0.1124, 0.2801, 0.1368], ["O", "4e", 0, 0.333, 0.25], ["O", "8f", 0.0268, 0.3503, 0.9567], ["O", "8f", 0.1075, 0.1319, 0.1324], ["O", "8f", 0.2026, 0.158, 0.7689]], "relaxed_in": "RPBE", "starting_structure": "a measured one from the Crystallography Open Database"}, "values": {"electronic_permittivity": 3.08, "static_permittivity": 11.5, "refractive_index": 1.755, "birefringence": 0.027, "lowest_optical_vibration_at_Γ_in_cm⁻¹": 49, "highest_vibration_at_Γ_without_the_longitudinal_shift_in_cm⁻¹": 925, "highest_vibration_at_Γ_with_the_longitudinal_shift_in_cm⁻¹": 988}, "notes_on_the_results": {"notes": ["Electronic permittivity ε∞, with the ions held: 3.07 along b, and from 3.04 to 3.14 in the plane of a and c, with a mean of 3.08. Well below the gap and above the vibrations, the mean gives a refractive index of 1.755, and the birefringence is 0.027.", "Born charges in e, as means over directions, with their range over an element's sites: Ba +2.69, Zn +2.08, Si +2.90, O −1.98 to −1.87.", "Static permittivity, with the ions free and the cell held: 9.01 along b, and from 12.7 to 12.9 in the plane of a and c, with a mean of 11.5. Of the 8.45 that the ions add to the mean, 1.66 comes from the vibration at 93 cm⁻¹ (kinetic energy 45% Ba, 23% O, 21% Zn and 12% Si), 1.39 from that at 85 cm⁻¹ (44% Ba, 25% O, 20% Zn and 11% Si) and 1.17 from that at 150 cm⁻¹ (64% O and 30% Zn). The lowest vibration that adds 0.1 or more is at 76 cm⁻¹ (91% Ba), and adds 0.25. The polar vibrations' mean frequency, weighted by what each adds and taken over inverse squares, is 119 cm⁻¹.", "Optical vibrations at Γ, without the longitudinal shift, run from 49 to 925 cm⁻¹, and number 69. The lowest one's kinetic energy is 58% O and 26% Zn, and the highest one's 53% O and 47% Si. With the field that a long polar wave brings, the highest frequency in any direction is 988 cm⁻¹."]}, "run_times": {"this_calculation": ["Our DFT code, RPBE DFPT Γ-point phonons, permittivity and Born charges with their ground state (24 atoms, 30 k-points, 30-point k-mesh for the density and further k-points of its own for the field's response): 38 s on 16 vCPUs (AMD EPYC)."]}}